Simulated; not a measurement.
{"step": "N2H4* → 2 NH2*", "covered_by": "Br*, 7 in the cell, or 6.2 a nm²", "face": "Mo(110)", "about": "Part of a network of reactions for the thermal atomic layer deposition of Mo on itself. The slab was cut from the crystal at rev-vdW-DF2's lattice (a = 3.149 Å), and is 6.7 Å thick, with its lowest 50% of atoms held. In rev-vdW-DF2's tests of this slab with Cl, CO and an adatom, a finer k-mesh than the energies' moved an energy of adsorption by up to 0.03 eV (1.5%), a wider cell (where the site was the same) by 0.02 eV (0.8%), and more held layers by 0.02 eV (0.9%), where the percentages are of those energies' mean size. ", "method": "Plane-wave PAW DFT in our DFT code. rev-vdW-DF2 made the structures and vibrations, from starts that learned potentials proposed, and r²SCAN+rVV10, optB88-vdW and RPBE are single points on those structures. optB88-vdW is close kin to rev-vdW-DF2, so their agreement shows little. RPBE has no dispersion, so it binds large fragments too weakly, to the slab and to each other. A star marks what is adsorbed. Energies are electronic, with no zero-point energy unless they say so. PET-MAD ran with D3 dispersion. The slab is Mo64, with its lowest 32 atoms held, in a cell of 1.12 nm² by 22.5 Å, with a dipole correction. Its k-mesh is 2×2 shifted for structures and 3×3 for energies, which are extrapolated from a Gaussian smearing of 0.2 eV. Each energy had a search for lower electronic states. rev-vdW-DF2's also tested for a magnet, and the other methods have spin only where it found one. In a bond or a structure the slab's atoms are marked (s) and the layer's (l), and z is from the slab's highest atom under the layer alone. Atoms count as bonded within 1.22 times the sum of their covalent radii plus 0.1 Å, and hollows of different stacking aren't told apart. Wavenumbers are with the slab held still, so by the reduced mass the stretch of a bond to one of its atoms is too low, by up to about half where that atom is much the lighter. The layer is held still too, so the stretch of a heavy atom's bond to one of its light atoms can be several times too low. The layer's copies are spectators, and whatever the equation names is added to them. Every structure has that same count, which stay whole on the slab but are arranged anew, and its energy is taken against the layer alone, as its own search arranged it, which needn't be the lowest way. What is added can squeeze the spectators into the rest of a small cell, which can cost more than on a wide face at this coverage. Only a metal atom that is added, bare or in a complex, may bond to spectators, and not if one of its ligands is their like. Any other bond to one counts as another species, and so as another step. Whether such a layer would form, or last at a process's temperature, isn't tested here. Each reactant and product is at its lowest found, in a cell of its own with the whole layer.", "the_layer_alone_in_rev-vdW-DF2": {"copies_by_their_bonds": {"Br to 3 Mo": 6, "Br to 4 Mo": 1}}, "search": "The learned potential PET-MAD began 18 scans and 40 guesses with the bonds half made, tried tops in 112 further arrangements of the spectators, and refined the lowest. DFT tried 2 of its lowest paths, and a lower one may exist. Moves between sites, of the spectators too, are taken to be faster than the step.", "known_errors": ["Against 15 barriers of small molecules on Ru, Rh, Ir and NiAl, derived from measurements (three are those of functionals that match molecular beams, one of them RPBE), the mean absolute error was 0.41 eV (46% of the mean size) in rev-vdW-DF2, 0.50 (55%) in r²SCAN+rVV10, 0.35 (39%) in optB88-vdW and 0.16 (18%) in RPBE. On average rev-vdW-DF2 put the 7 from the gas 0.56 eV (77%) too low, the 5 splittings on the surface 0.29 eV (31%) too low and the 3 recombinations 0.28 eV (22%) too high. In rev-vdW-DF2, 29 differences between them of over 0.2 eV (0.87 on average) were 58% off, and 86% had the right sign. So rev-vdW-DF2 missed our pass mark (0.2 eV and 25%, with differences under 50% off and 85% right in sign). RPBE met it. Trends between faces are barely tested. No measured case had a halogen, a precursor or a large ligand, or was on Mo or a silicide.", "That check is of clean faces. Among spectators only two values were checked, water's binding among O on Ru and CO's barrier to burning among O on Rh (with 0.44 of a layer, against the measured 0.5), and the mean absolute error was 0.18 eV (20% of the mean size) in rev-vdW-DF2, 0.33 (37%) in r²SCAN+rVV10, 0.18 (21%) in optB88-vdW and 0.27 (30%) in RPBE. These are too few for a pass.", "A lower arrangement may exist. A fragment that is no step's reactant has seldom had such a start.", "Of 161 random states and tops on covered faces, a search twice as long from another seed found one lower by over 0.1 eV for 29 (18%), by 1.12 eV at most, and only a higher one for 25. It found one for 1 of the 2 that had none.", "In 14 random cases with no spin in the narrower cells, VASP's r²SCAN+rVV10 gave the saddles' heights over their two ends within 0.008 eV of this program's on average (1.0% of their mean size), and 0.04 eV at worst."], "outcome": "The top is a saddle that was converged on DFT's forces, with a negative curvature along its mode. DFT relaxations from its two sides gave the structures before and after it. Those could stop at 0.05 eV/Å, so either may be a shelf and no true minimum.", "top_above_the_reactants_eV": {"covered": {"rev-vdW-DF2": 0.53, "r²SCAN+rVV10": 0.67, "optB88-vdW": 0.5, "RPBE": 0.59, "range": "0.17 eV, 30% of their mean size (0.17 eV without RPBE)"}, "clean": {"rev-vdW-DF2": 0.28, "r²SCAN+rVV10": 0.39, "optB88-vdW": 0.24, "RPBE": 0.27}}, "top_above_the_free_molecule_eV": {"covered": {"rev-vdW-DF2": -0.97, "r²SCAN+rVV10": -0.96, "optB88-vdW": -1.05, "RPBE": 0.08, "range": "1.13 eV, 148% of their mean size (0.09 eV without RPBE)", "signs": "differ, but only by RPBE's"}, "clean": {"rev-vdW-DF2": -1.45, "r²SCAN+rVV10": -1.49, "optB88-vdW": -1.47, "RPBE": -0.64}}, "top_above_the_products_eV": {"covered": {"rev-vdW-DF2": 3.11, "r²SCAN+rVV10": 3.34, "optB88-vdW": 3.1, "RPBE": 3.07, "range": "0.27 eV, 9% of their mean size (0.24 eV without RPBE)"}, "clean": {"rev-vdW-DF2": 2.93, "r²SCAN+rVV10": 3.17, "optB88-vdW": 2.94, "RPBE": 2.84}}, "reaction_energy_eV": {"covered": {"rev-vdW-DF2": -2.57, "r²SCAN+rVV10": -2.67, "optB88-vdW": -2.6, "RPBE": -2.48, "range": "0.19 eV, 7% of their mean size (0.10 eV without RPBE)", "signs": "agree"}, "clean": {"rev-vdW-DF2": -2.65, "r²SCAN+rVV10": -2.78, "optB88-vdW": -2.7, "RPBE": -2.57}}, "rise_of_the_top_from_the_clean_face_eV": {"rev-vdW-DF2": 0.48, "r²SCAN+rVV10": 0.53, "optB88-vdW": 0.43, "RPBE": 0.72, "range": "0.29 eV, 54% of their mean size (0.10 eV without RPBE)", "signs": "agree"}, "rates": {"about": "By transition-state theory, at kT/h over the highest in free energy of the top and the two sides, with no tunnelling, diffusion or count of equivalent paths. Where two fragments meet, a constant is per site, and is to be multiplied by both coverages. The adsorbate's atoms vibrate harmonically on a rigid slab, with imaginary modes and those under 50 cm⁻¹ raised to that, which understates the entropy of what is loosely bound. They leave out the layer's own vibrations and the entropy of its arrangements.", "°C": [200, 300, 400], "forward": {"rev-vdW-DF2_zero_point_change_to_the_top_eV": -0.12, "rev-vdW-DF2_prefactor_over_the_top_at_300_°C_per_s": "9.0e+12", "log10_rate_constant_per_s": {"rev-vdW-DF2": [8.5, 9.3, 10.0], "r²SCAN+rVV10": [7.0, 8.1, 8.9], "optB88-vdW": [8.8, 9.6, 10.2], "RPBE": [7.9, 8.9, 9.6], "range": [1.8, 1.5, 1.3], "range_without_RPBE": [1.8, 1.5, 1.3]}}, "backward": {"rev-vdW-DF2_zero_point_change_to_the_top_eV": -0.03, "rev-vdW-DF2_prefactor_over_the_top_at_300_°C_per_s": "2.1e+13", "log10_rate_constant_per_s": {"rev-vdW-DF2": [-19.5, -13.7, -9.6], "r²SCAN+rVV10": [-22.0, -15.8, -11.4], "optB88-vdW": [-19.4, -13.6, -9.6], "RPBE": [-19.1, -13.4, -9.4], "range": [2.9, 2.4, 2.0], "range_without_RPBE": [2.6, 2.2, 1.8]}}, "from_the_gas": {"about": "Of an ideal gas that is trapped at every collision, and then either leaves or takes this step, on 15 sites a nm². It assumes a free way to where the path begins, which may be a ready hole in the layer, so the real chance may be orders of magnitude lower.", "collisions_per_site_and_s_at_10_Pa": [14000.0, 13000.0, 12000.0], "log10_chance_per_collision_if_the_way_in_is_free": {"rev-vdW-DF2": [0.0, 0.0, 0.0], "r²SCAN+rVV10": [0.0, 0.0, 0.0], "optB88-vdW": [0.0, 0.0, 0.0], "RPBE": [-4.7, -4.5, -4.3], "range": [4.7, 4.5, 4.3], "range_without_RPBE": [0.0, 0.0, 0.0]}}}, "in_rev-vdW-DF2": {"apart": {"N2H4*": "N to 1 Mo (×2)", "NH2*": "N to 2 Mo"}, "along_the_path": {"before": {"eV_against_the_top_on_the_structures_mesh": -0.53, "parting_N1–N4_Å": 1.47, "bonded": "N to 1 Mo (×2)"}, "top": {"eV_against_the_top_on_the_structures_mesh": 0.0, "parting_N1–N4_Å": 1.87, "bonded": "N to 1 Mo (×2)"}, "after": {"eV_against_the_top_on_the_structures_mesh": -2.06, "parting_N1–N4_Å": 3.04, "bonded": "N to 1 Mo; N to 2 Mo"}}, "at_the_top": {"bonds_to_the_slab_Å": {"N1–Mo(s)": [2.13], "N4–Mo(s)": [2.16]}, "own_bonds_Å": {"N1–H2": 1.03, "N1–H3": 1.03, "N4–H5": 1.03, "N4–H6": 1.03}, "bader_charge_e": -0.22, "bader_charges_e": {"N1": -0.86, "H2": 0.38, "H3": 0.37, "N4": -0.86, "H5": 0.38, "H6": 0.38}, "work_function_eV": {"the_layer_alone": 4.38, "with_it": 4.05}, "wavenumbers_cm-1": "546i 124 160 180 370 406 531 544 769 819 857 896 1439 1466 3289 3295 3397 3412", "to_the_nearest_spectators_Å": ["H2–Br(l) 2.68", "H2–Br(l) 2.97", "H3–Br(l) 3.03"], "structure_Å": "N1 0.00 0.00 1.96; H2 -0.86 -0.18 2.50; H3 0.64 0.58 2.53; N4 0.75 -1.71 2.04; H5 0.17 -2.24 2.70; H6 1.65 -1.49 2.47; Mo(s) -0.17 0.27 -0.14; Mo(s) 0.77 -2.28 -0.04; Br(l) -3.02 -1.69 2.04; Br(l) -2.86 1.97 2.02; Br(l) 0.58 3.57 2.05"}}, "doubts": ["The barrier to getting through the layer from the gas has no estimate here, and may be what limits this step."], "run_times": ["a search for a fragment's layers with the learned potential PET-MAD (78 atoms): 1,186 s on 16 vCPUs (AMD EPYC).", "anneals by molecular dynamics, and relaxations with a learned potential, and not DFT (71 atoms): 87 s on one shared H100.", "relaxations with a learned potential, and not DFT (71 atoms): 1 s on one shared H100.", "rev-vdW-DF2 relaxation of a slab in our DFT code, 5 runs (71 atoms): 37 to 133 s each on 16 vCPUs (AMD EPYC, Intel Xeon).", "rev-vdW-DF2 single point on a slab in our DFT code, with a search for lower electronic states, 3 runs (71 to 77 atoms): 21 to 946 s each on 16 vCPUs (AMD EPYC, Intel Xeon).", "a search for a fragment's poses with the learned potential PET-MAD (70 atoms): 176 s on 16 vCPUs (AMD EPYC).", "a search for a step's saddles with the learned potential PET-MAD, 2 runs (70 to 77 atoms): 758 to 1,165 s each on 16 vCPUs (AMD EPYC, Intel Xeon).", "a search for a fragment's poses among spectators with the learned potential PET-MAD (77 atoms): 189 s on 16 vCPUs (Intel Xeon).", "rev-vdW-DF2 search for a saddle and its ends in our DFT code, with the learned potential PET-MAD choosing the steps (77 atoms): 1,322 s on 16 vCPUs (Intel Xeon).", "r²SCAN+rVV10 single point on a slab in our DFT code, with a search for lower electronic states, 2 runs (71 to 77 atoms): 138 to 148 s each on 16 vCPUs (AMD EPYC).", "optB88-vdW single point on a slab in our DFT code, with a search for lower electronic states, 2 runs (71 to 77 atoms): 43 to 62 s each on 16 vCPUs (AMD EPYC).", "RPBE single point on a slab in our DFT code, with a search for lower electronic states, 2 runs (71 to 77 atoms): 32 to 43 s each on 16 vCPUs (AMD EPYC).", "rev-vdW-DF2 force constants of an adsorbate by finite differences in our DFT code (77 atoms): 1,008 s on 16 vCPUs (Intel Xeon)."]}